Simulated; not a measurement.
{"material": "amorphous Si₀.₆Mg₀.₄O₁.₁₆N₀.₂₉ on monolayer MoS₂", "family": "amorphous insulators on monolayer channels", "design": {"channel": "MoS2", "host": "Si", "guest": "Mg", "share": 0.4, "nitrogen": 0.2}, "what": "one periodic stack of amorphous Si₀.₆Mg₀.₄O₁.₁₆N₀.₂₉ and monolayer MoS₂, with two interfaces", "formula": "Mg22Mo12H8N16O68S24Si33", "method": "A stack is periodic, with one perfect trigonal prismatic sheet of 12 formula units between the two faces of a film of the insulator. The film was melted and quenched alone by the learned potential PET-MAD, with every mass set to 25 u, and four hydrogens on each face, which extra anions balance (two H₂O in an oxide). Restraints kept it within 21 Å, the anions apart, and each hydrogen on an anion near its face. That potential, with D3's dispersion, laid the sheet on the film and set the stack's height. Then r²SCAN+rVV10 relaxed its atoms for up to about eight steps at Γ, and r²SCAN at one other k-point lined up the sheet and the film's middle by the potentials at their atoms. The insulator's edges are medians over 6 cells of the glass alone, which PET-MAD quenched and r²SCAN relaxed. They are from PBE0 with 1/ε∞ of exact exchange, in one snapshot of PET-MAD's zero-point and 300 K vibrations. The sheet is cut from the 2H crystal, as r²SCAN+rVV10 relaxes that. Its edges are the free sheet's in HSE06, each moved as spin–orbit coupling moves r²SCAN's. The code is our DFT code, but for the crystal, the spin–orbit shifts and the glass's ε∞, which are VASP's.", "check_against_measurements": {"summary": "This method failed its check, against 20 barriers for holes by photoemission on MoS₂ and WS₂ of one or more layers. A change of insulator was 1.31 eV off (root mean square), where 0.5 was allowed and predicting no change gives 1.28. The values were 1.0 eV off, and the worst, one each of TiO₂ and ZnO, 2.5 eV. Three changes of channel on silica were 0.95 eV off, against 0.57. Six conduction edges by internal photoemission were from 0.4 eV too low to 1.4 eV too high. These figures are from before hydrogen was tethered to the anions in the melt. The channel's gap, which the barrier for electrons subtracts, is unchecked, as are the density, the permittivity and the bonds.", "properties": {}}, "caveats": ["The barriers rest on the dipoles of the film's faces, which the potential and the assumed amount of hydrogen set, and the standard errors leave that out. The potential feels no long-range field, and nothing keeps a film unpolarised. So a stack's barriers are for the film's middle, between faces whose own can differ by 2 eV. An insulator that is grown on a sheet may meet it quite differently, and its screening of the sheet's gap isn't included.", "A stack has a gap if r²SCAN gives it over 0.3 eV at its one k-point. The others are averaged in, and the mean is unsound if they are the majority.", "By our own rule, a cell is partly crystallised if its cations' strongest Bragg peak is over half a perfect crystal's. Glassy ones have 0.15 to 0.4 of it, and some lie between.", "The hybrid's gaps of these glasses can miss those of real films by about 2 eV either way. Silica's is 9.9 eV against a measured 8.9 (Afanas'ev and Stesmans, 2000).", "The quick quench leaves defects in some films, such as molecules of water, or silicon with under four anions."], "against_photoemission": "This very pair wasn't compared. In the check's SiO₂ on monolayer MoS₂, the insulator's conduction edge over the channel's valence edge is 1.41 eV above one group's measured value. In the check's SiO₂ on multilayer MoS₂, the insulator's conduction edge over the channel's valence edge is 0.97 eV above one group's measured value. Nitrogen moves the valence edge, and this design may miss by another amount.", "this_stack": {"electron_barrier_ev": 2.509, "hole_barrier_ev": 1.857, "r2scan_gap_at_one_k_point_ev": 1.489}, "mean_of_all_stacks": {"electron_barrier_ev": 2.401, "hole_barrier_ev": 1.954, "percent_with_a_gap": 93.75}, "partly_crystallised": false, "strongest_bragg_peak_of_the_cations": 0.139, "closest_pair_across_without_hydrogen": {"atoms": "S–O", "angstrom": 3.07}, "hydrogens_on_no_anion": 0, "oxygens_with_two_or_more_hydrogens": 0, "silicons_with_under_four_anions": 0, "quench_ps": 13.8, "structure_from_learned_potential": {"lattice_angstrom": [[11.0, 0.0, 0.0], [-5.5, 9.526, 0.0], [0.0, 0.0, 26.109]], "sites_fractional": [["Mo", 0.1729, 0.6685, 0.0595], ["S", 0.8405, 0.3364, 1.0], ["S", 0.8406, 0.3366, 0.1189], ["Mo", 0.3396, 0.0027, 0.0592], ["S", 0.0068, 0.6688, 0.0001], ["S", 0.0073, 0.6698, 0.1193], ["Mo", 0.1741, 0.1686, 0.0594], ["S", 0.8409, 0.8352, 0.9997], ["S", 0.842, 0.8365, 0.1187], ["Mo", 0.3415, 0.5026, 0.0596], ["S", 0.0083, 0.1695, 0.9997], ["S", 0.0078, 0.1689, 0.1187], ["Mo", 0.5089, 0.8362, 0.0592], ["S", 0.1743, 0.5023, 0.0001], ["S", 0.1737, 0.5022, 0.1191], ["Mo", 0.508, 0.3368, 0.06], ["S", 0.1734, 0.0026, 0.9996], ["S", 0.1736, 0.0028, 0.119], ["Mo", 0.6749, 0.6698, 0.0597], ["S", 0.3412, 0.3355, 0.0004], ["S", 0.3402, 0.3358, 0.1192], ["Mo", 0.8413, 0.0023, 0.059], ["S", 0.5082, 0.669, 0.9999], ["S", 0.5082, 0.67, 0.1191], ["Mo", 0.6754, 0.1696, 0.0594], ["S", 0.3405, 0.8354, 0.9999], ["S", 0.3414, 0.8365, 0.1182], ["Mo", 0.8407, 0.5028, 0.0597], ["S", 0.5081, 0.1696, 0.0007], ["S", 0.5077, 0.1691, 0.1188], ["Mo", 0.0075, 0.836, 0.0593], ["S", 0.6748, 0.504, 0.0007], ["S", 0.6749, 0.5039, 0.1195], ["Mo", 0.0067, 0.3353, 0.0594], ["S", 0.6748, 0.003, 0.9996], ["S", 0.6756, 0.0037, 0.1185], ["Mg", 0.4101, 0.8315, 0.5531], ["Mg", 0.5128, 0.9852, 0.8243], ["O", 0.5521, 0.5909, 0.4619], ["O", 0.3048, 0.0495, 0.4367], ["Si", 0.4767, 0.3106, 0.3541], ["Si", 0.2939, 0.0409, 0.8384], ["Si", 0.7559, 0.6282, 0.7021], ["O", 0.9428, 0.6498, 0.5048], ["Mg", 0.5004, 0.3831, 0.5576], ["O", 0.7275, 0.6638, 0.569], ["Mg", 0.1992, 0.4279, 0.7278], ["Si", 0.4542, 0.0827, 0.622], ["O", 0.0699, 0.4895, 0.4181], ["O", 0.8061, 0.3495, 0.7863], ["O", 0.3307, 0.2349, 0.3223], ["O", 0.7906, 0.9172, 0.5779], ["O", 0.7445, 0.6548, 0.3896], ["O", 0.8745, 0.2072, 0.2237], ["Si", 0.4838, 0.4402, 0.7583], ["N", 0.6219, 0.596, 0.7409], ["O", 0.1157, 0.2403, 0.6869], ["O", 0.0988, 0.661, 0.6489], ["Mg", 0.6333, 0.7568, 0.5319], ["Si", 0.1065, 0.7652, 0.5107], ["O", 0.5278, 0.3863, 0.8122], ["Si", 0.4701, 0.1009, 0.4226], ["O", 0.344, 0.4419, 0.7723], ["O", 0.5171, 0.9852, 0.4072], ["Si", 0.2337, 0.5467, 0.4229], ["O", 0.8024, 0.8524, 0.2373], ["N", 0.532, 0.1198, 0.6899], ["O", 0.2123, 0.5231, 0.6016], ["O", 0.5144, 0.1837, 0.3676], ["Mg", 0.2145, 0.3325, 0.3264], ["O", 0.1522, 0.9309, 0.5236], ["Si", 0.1696, 0.9051, 0.4109], ["O", 0.0634, 0.8418, 0.2533], ["Mg", 0.0119, 0.6572, 0.2896], ["O", 0.1353, 0.9435, 0.8241], ["O", 0.1794, 0.6416, 0.317], ["Si", 0.6706, 0.7146, 0.4257], ["Si", 0.2921, 0.783, 0.3485], ["Mg", 0.9489, 0.5764, 0.4351], ["Mg", 0.038, 0.9086, 0.7619], ["O", 0.7848, 0.2632, 0.5214], ["O", 0.1698, 0.1342, 0.5775], ["N", 0.0012, 0.995, 0.3106], ["O", 0.3851, 0.5978, 0.6806], ["O", 0.6567, 0.131, 0.8644], ["O", 0.3469, 0.3354, 0.4969], ["O", 0.777, 0.2745, 0.3113], ["Si", 0.9331, 0.9746, 0.4427], ["Si", 0.6419, 0.0382, 0.7137], ["O", 0.4768, 0.706, 0.5829], ["O", 0.4275, 0.8702, 0.3087], ["O", 0.3499, 0.9449, 0.8728], ["Mg", 0.8192, 0.5523, 0.563], ["O", 0.287, 0.702, 0.2287], ["Si", 0.419, 0.8538, 0.2449], ["O", 0.0141, 0.2537, 0.7753], ["O", 0.2895, 0.4427, 0.3955], ["O", 0.8692, 0.1875, 0.6009], ["N", 0.0177, 0.4685, 0.2526], ["O", 0.5794, 0.7006, 0.2971], ["O", 0.8989, 0.5541, 0.3567], ["Si", 0.974, 0.1454, 0.7234], ["Mg", 0.2791, 0.2467, 0.6476], ["O", 0.6017, 0.7979, 0.3995], ["Si", 0.1991, 0.5615, 0.2652], ["Mg", 0.6217, 0.0782, 0.3276], ["O", 0.7873, 0.3786, 0.4337], ["Si", 0.1484, 0.9742, 0.5861], ["O", 0.7897, 0.8306, 0.4645], ["O", 0.5725, 0.9384, 0.7632], ["O", 0.3762, 0.4329, 0.5997], ["O", 0.028, 0.4513, 0.7256], ["N", 0.7418, 0.9921, 0.3101], ["Mg", 0.698, 0.0147, 0.6088], ["O", 0.548, 0.179, 0.4734], ["O", 0.3037, 0.5317, 0.4765], ["Mg", 0.9753, 0.1078, 0.5611], ["N", 0.2797, 0.9794, 0.619], ["Si", 0.1204, 0.6028, 0.5957], ["Mg", 0.1963, 0.0161, 0.3002], ["Si", 0.3773, 0.5762, 0.6205], ["Si", 0.9156, 0.3105, 0.56], ["N", 0.9945, 0.8559, 0.6114], ["N", 0.3327, 0.7192, 0.4021], ["O", 0.9272, 0.712, 0.7197], ["O", 0.3189, 0.1795, 0.8721], ["Mg", 0.1252, 0.8435, 0.6697], ["Mg", 0.215, 0.1281, 0.4975], ["Si", 0.4926, 0.8318, 0.4296], ["O", 0.1435, 0.7753, 0.4483], ["N", 0.2173, 0.8839, 0.3533], ["Si", 0.9088, 0.0689, 0.334], ["N", 0.5023, 0.2558, 0.6131], ["O", 0.2315, 0.002, 0.72], ["Si", 0.9059, 0.3115, 0.7553], ["O", 0.5275, 0.0143, 0.587], ["Mg", 0.643, 0.2815, 0.8272], ["Si", 0.3951, 0.1175, 0.7336], ["O", 0.9559, 0.4702, 0.5813], ["Si", 0.912, 0.2903, 0.2784], ["O", 0.281, 0.4821, 0.2769], ["O", 0.5831, 0.3456, 0.8961], ["N", 0.4481, 0.2973, 0.7141], ["O", 0.0157, 0.0721, 0.4896], ["N", 0.4309, 0.1037, 0.7952], ["O", 0.8941, 0.0504, 0.3984], ["O", 0.4013, 0.4525, 0.8861], ["Mg", 0.5748, 0.7445, 0.709], ["O", 0.6169, 0.4363, 0.3271], ["O", 0.8361, 0.6828, 0.2942], ["O", 0.46, 0.3644, 0.4098], ["O", 0.5677, 0.8711, 0.2284], ["O", 0.6231, 0.9218, 0.6716], ["N", 0.9992, 0.2534, 0.3254], ["Si", 0.4454, 0.3403, 0.8673], ["Mg", 0.9425, 0.5445, 0.6952], ["N", 0.8186, 0.1647, 0.715], ["O", 0.9396, 0.9906, 0.7328], ["Si", 0.9279, 0.8532, 0.272], ["N", 0.1971, 0.7164, 0.5473], ["Si", 0.3954, 0.4449, 0.4467], ["Mg", 0.8996, 0.3623, 0.375], ["O", 0.0449, 0.3093, 0.5324], ["O", 0.4012, 0.9898, 0.2321], ["O", 0.6672, 0.4182, 0.5193], ["O", 0.5176, 0.8383, 0.4901], ["Si", 0.5821, 0.3198, 0.671], ["Si", 0.7657, 0.5744, 0.3416], ["O", 0.0347, 0.9225, 0.4171], ["Si", 0.6742, 0.8542, 0.27], ["Si", 0.8228, 0.8002, 0.6064], ["O", 0.7447, 0.744, 0.6624], ["Mg", 0.2398, 0.4176, 0.5395], ["Si", 0.7011, 0.3166, 0.486], ["N", 0.7361, 0.4761, 0.6712], ["H", 0.494, 0.6266, 0.2818], ["H", 0.831, 0.1065, 0.225], ["H", 0.4115, 0.0236, 0.1972], ["H", 0.9951, 0.456, 0.2143], ["H", 0.5673, 0.2862, 0.9256], ["H", 0.2914, 0.8832, 0.8994], ["H", 0.7496, 0.146, 0.8686], ["H", 0.3663, 0.482, 0.8573]]}, "structure_after_r2scan": {"lattice_angstrom": [[11.0, 0.0, 0.0], [-5.5, 9.526, 0.0], [0.0, 0.0, 26.109]], "sites_fractional": [["Mo", 0.2217, 0.6825, 0.0605], ["S", 0.8888, 0.35, 0.0005], ["S", 0.8892, 0.3512, 0.1198], ["Mo", 0.3884, 0.0166, 0.0605], ["S", 0.0558, 0.6836, 0.0006], ["S", 0.0555, 0.6831, 0.1205], ["Mo", 0.2222, 0.1834, 0.0608], ["S", 0.889, 0.8498, 0.0008], ["S", 0.8902, 0.8505, 0.1203], ["Mo", 0.389, 0.517, 0.0608], ["S", 0.0561, 0.1834, 0.0007], ["S", 0.0555, 0.1835, 0.1206], ["Mo", 0.5565, 0.8502, 0.0604], ["S", 0.2225, 0.5165, 0.0007], ["S", 0.2215, 0.5159, 0.1204], ["Mo", 0.5558, 0.3507, 0.0612], ["S", 0.2221, 0.0169, 0.0007], ["S", 0.2219, 0.0166, 0.1207], ["Mo", 0.7225, 0.6838, 0.0609], ["S", 0.389, 0.3501, 0.0014], ["S", 0.3886, 0.3504, 0.1208], ["Mo", 0.8896, 0.0169, 0.0606], ["S", 0.5558, 0.683, 0.0008], ["S", 0.5558, 0.6839, 0.1206], ["Mo", 0.7228, 0.1832, 0.0606], ["S", 0.3888, 0.8498, 0.0007], ["S", 0.3893, 0.8496, 0.1195], ["Mo", 0.8889, 0.5172, 0.0603], ["S", 0.5554, 0.1832, 0.0015], ["S", 0.5561, 0.1833, 0.1206], ["Mo", 0.0559, 0.85, 0.0606], ["S", 0.722, 0.5174, 0.0012], ["S", 0.7231, 0.5176, 0.1208], ["Mo", 0.0556, 0.3499, 0.0604], ["S", 0.7231, 0.0169, 0.0005], ["S", 0.7229, 0.0165, 0.1201], ["Mg", 0.4, 0.8312, 0.5534], ["Mg", 0.4958, 0.9843, 0.8288], ["O", 0.5417, 0.587, 0.4609], ["O", 0.2944, 0.0465, 0.4345], ["Si", 0.467, 0.3068, 0.353], ["Si", 0.2772, 0.0427, 0.8394], ["Si", 0.7449, 0.6229, 0.7027], ["O", 0.9341, 0.6505, 0.5031], ["Mg", 0.4956, 0.3848, 0.5588], ["O", 0.7121, 0.6568, 0.5681], ["Mg", 0.1879, 0.4243, 0.7289], ["Si", 0.4415, 0.0797, 0.6232], ["O", 0.0611, 0.4866, 0.4167], ["O", 0.7954, 0.3353, 0.7923], ["O", 0.3213, 0.2308, 0.3211], ["O", 0.7768, 0.9115, 0.5783], ["O", 0.7333, 0.6511, 0.3881], ["O", 0.8582, 0.2041, 0.223], ["Si", 0.4731, 0.4392, 0.7592], ["N", 0.6117, 0.5939, 0.7413], ["O", 0.1057, 0.24, 0.6861], ["O", 0.0863, 0.6544, 0.6481], ["Mg", 0.6197, 0.753, 0.5315], ["Si", 0.0985, 0.7634, 0.5097], ["O", 0.517, 0.3864, 0.8136], ["Si", 0.4598, 0.0976, 0.4213], ["O", 0.3343, 0.4432, 0.7742], ["O", 0.5082, 0.9824, 0.406], ["Si", 0.2247, 0.5433, 0.4219], ["O", 0.7902, 0.8462, 0.2353], ["N", 0.5199, 0.1193, 0.6913], ["O", 0.2001, 0.5177, 0.6013], ["O", 0.5055, 0.1802, 0.3662], ["Mg", 0.2063, 0.3291, 0.3251], ["O", 0.1467, 0.9295, 0.5227], ["Si", 0.1594, 0.9008, 0.4094], ["O", 0.0515, 0.8355, 0.2511], ["Mg", 0.0035, 0.6547, 0.2898], ["O", 0.1182, 0.9466, 0.825], ["O", 0.1707, 0.636, 0.3164], ["Si", 0.6604, 0.7106, 0.4249], ["Si", 0.2825, 0.7788, 0.3476], ["Mg", 0.9399, 0.5736, 0.4341], ["Mg", 0.0255, 0.9069, 0.761], ["O", 0.7732, 0.2552, 0.5201], ["O", 0.1575, 0.1289, 0.5769], ["N", 0.9899, 0.9889, 0.3087], ["O", 0.3745, 0.5934, 0.6803], ["O", 0.6309, 0.1312, 0.8723], ["O", 0.337, 0.3316, 0.4959], ["O", 0.768, 0.2703, 0.3117], ["Si", 0.9227, 0.9693, 0.4411], ["Si", 0.6328, 0.0406, 0.7163], ["O", 0.4647, 0.7042, 0.5832], ["O", 0.4179, 0.8659, 0.3076], ["O", 0.3267, 0.9438, 0.8756], ["Mg", 0.8124, 0.5533, 0.5607], ["O", 0.2761, 0.6984, 0.2278], ["Si", 0.4079, 0.8502, 0.2439], ["O", 0.0055, 0.2476, 0.775], ["O", 0.2806, 0.4394, 0.3943], ["O", 0.8587, 0.1834, 0.6001], ["N", 0.0085, 0.4648, 0.2518], ["O", 0.5665, 0.6977, 0.295], ["O", 0.8886, 0.5504, 0.3556], ["Si", 0.9628, 0.1435, 0.722], ["Mg", 0.2682, 0.2428, 0.6467], ["O", 0.5927, 0.7952, 0.3987], ["Si", 0.1897, 0.5577, 0.2642], ["Mg", 0.6123, 0.0744, 0.3284], ["O", 0.7775, 0.376, 0.4333], ["Si", 0.1373, 0.9692, 0.5854], ["O", 0.7799, 0.8264, 0.4636], ["O", 0.5685, 0.9537, 0.7681], ["O", 0.3661, 0.4308, 0.5987], ["O", 0.0177, 0.4517, 0.7301], ["N", 0.7321, 0.9892, 0.3076], ["Mg", 0.6874, 0.0115, 0.6118], ["O", 0.5372, 0.1753, 0.4721], ["O", 0.2936, 0.5275, 0.4756], ["Mg", 0.9625, 0.1012, 0.5599], ["N", 0.2669, 0.9749, 0.6196], ["Si", 0.1087, 0.5977, 0.5946], ["Mg", 0.1855, 0.0109, 0.2982], ["Si", 0.3651, 0.5723, 0.62], ["Si", 0.9045, 0.3053, 0.5587], ["N", 0.9812, 0.8473, 0.6087], ["N", 0.324, 0.7159, 0.4012], ["O", 0.9171, 0.7093, 0.7195], ["O", 0.304, 0.1819, 0.8731], ["Mg", 0.1108, 0.8375, 0.6695], ["Mg", 0.2053, 0.1253, 0.4969], ["Si", 0.4832, 0.8288, 0.4289], ["O", 0.1364, 0.7733, 0.4472], ["N", 0.2051, 0.8773, 0.3515], ["Si", 0.899, 0.0643, 0.3322], ["N", 0.488, 0.2529, 0.6146], ["O", 0.219, 0.9974, 0.7209], ["Si", 0.8964, 0.3071, 0.7578], ["O", 0.5174, 0.0122, 0.5888], ["Mg", 0.6279, 0.2804, 0.8292], ["Si", 0.3816, 0.1151, 0.735], ["O", 0.9448, 0.466, 0.5791], ["Si", 0.902, 0.2873, 0.2779], ["O", 0.2717, 0.4779, 0.275], ["O", 0.5659, 0.3496, 0.8995], ["N", 0.4351, 0.2953, 0.7158], ["O", 0.0055, 0.0673, 0.4879], ["N", 0.4152, 0.1029, 0.7972], ["O", 0.8827, 0.0441, 0.3965], ["O", 0.3836, 0.4547, 0.8839], ["Mg", 0.5671, 0.7386, 0.7067], ["O", 0.6065, 0.4323, 0.3255], ["O", 0.8244, 0.6776, 0.2927], ["O", 0.4508, 0.3604, 0.4089], ["O", 0.5572, 0.8701, 0.2265], ["O", 0.6105, 0.9199, 0.6752], ["N", 0.9901, 0.2484, 0.3237], ["Si", 0.431, 0.3425, 0.8681], ["Mg", 0.9319, 0.5392, 0.6951], ["N", 0.8103, 0.1664, 0.7147], ["O", 0.9271, 0.9873, 0.7297], ["Si", 0.916, 0.8471, 0.2701], ["N", 0.1865, 0.7119, 0.5465], ["Si", 0.3856, 0.4406, 0.4458], ["Mg", 0.8898, 0.3568, 0.3754], ["O", 0.0338, 0.3042, 0.531], ["O", 0.384, 0.9833, 0.2322], ["O", 0.6585, 0.4139, 0.5192], ["O", 0.507, 0.8352, 0.4895], ["Si", 0.569, 0.3146, 0.6727], ["Si", 0.755, 0.5701, 0.3404], ["O", 0.0234, 0.9166, 0.415], ["Si", 0.6634, 0.8508, 0.2679], ["Si", 0.8094, 0.7933, 0.6055], ["O", 0.7331, 0.737, 0.6617], ["Mg", 0.2291, 0.4123, 0.5388], ["Si", 0.6906, 0.3118, 0.4854], ["N", 0.7246, 0.4692, 0.6738], ["H", 0.4842, 0.622, 0.2787], ["H", 0.8009, 0.1038, 0.2273], ["H", 0.383, 0.0113, 0.1973], ["H", 0.9841, 0.4541, 0.2137], ["H", 0.5479, 0.2801, 0.9257], ["H", 0.2524, 0.8684, 0.8945], ["H", 0.7249, 0.1474, 0.8751], ["H", 0.3489, 0.4761, 0.8526]]}, "definitions": "The barrier for holes is the channel's valence edge less the insulator's, and that for electrons is the insulator's conduction edge less the channel's. By our own rule, the glass's valence edge passes over one filled level for every 20 anions, which in oxides usually puts it 0.2 to 0.7 eV under the highest, and with nitrogen can put it further. Its conduction edge passes over up to as many empty levels that are spread over fewer than ten atoms.", "run_times": ["r²SCAN and HSE06 on the channel in our DFT code, 2 runs (3 to 12 atoms): 8 to 30 s each on 16 vCPUs (AMD EPYC, Intel Xeon).", "melt, quench and vibrations of the glass with PET-MAD, 6 runs (123 atoms): 1,501 to 3,233 s each on 4 vCPUs (AMD EPYC, Intel Xeon).", "r²SCAN relaxation of the glass in our DFT code, 6 runs (123 atoms): 155 to 397 s each on 16 vCPUs (AMD EPYC).", "levels of the glass in our DFT code, once with HSE06 and twice with dielectric-dependent PBE0, 6 runs (123 atoms): 202 to 464 s each on 16 vCPUs (AMD EPYC, Intel Xeon).", "melt and quench of the film with PET-MAD, 16 runs (147 atoms): 1,793 to 3,289 s each on 4 vCPUs (AMD EPYC).", "relaxation of the sheet on the film with PET-MAD and D3, 16 runs (183 atoms): 281 to 865 s each on 4 vCPUs (AMD EPYC, Intel Xeon).", "r²SCAN+rVV10 relaxation of the stack in our DFT code, 16 runs (183 atoms): 48 to 114 s each on 16 vCPUs (AMD EPYC)."]}